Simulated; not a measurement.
{"formula": "Y2AuSb4", "space_group": "P-4m2", "property": "electric field gradients and quadrupole couplings", "method": {"name": "r²SCAN+rVV10", "program": "dft", "known_error": "These runs use's own PAW data, which differ from the ground state's."}, "notes": ["The gradients are for atoms at rest. Vzz is the tensor's principal value of largest size. A coupling is the size of eQVzz/h, for the isotope's tabulated quadrupole moment Q (Stone, IAEA, INDC(NDS)-0833, 2021). A site's number counts its element's sites in the structure's order.", "Spin–orbit coupling is left out, which can move the gradients at and beside Au and Sb. In our tests it moved some heavy elements' by next to nothing, and Bi's in Bi₂Se₃ by over half."], "caution": "Some of these results are doubtful; see the notes after them.", "structure": {"cell": {"a": 4.363, "c": 9.632}, "sites": [["Y", "2g", 0, 0.5, 0.2428], ["Au", "1a", 0, 0, 0], ["Sb", "1c", 0.5, 0.5, 0.5], ["Sb", "1d", 0, 0, 0.5], ["Sb", "2g", 0, 0.5, 0.8379]], "relaxed_in": "r²SCAN+rVV10", "starting_structure": "a guess, made by putting other elements into a known structure and scaling its cell"}, "values": {"sites": {"Y": {"Vzz_1e21_V_per_m2": 0.55, "asymmetry": 0.66}, "Au": {"Vzz_1e21_V_per_m2": 5.72, "asymmetry": 0.0, "Vzz_axis": "along c", "isotope": "197Au", "quadrupole_coupling_size_MHz": 75.6, "highest_NQR_line_MHz": 37.8}, "Sb1": {"Vzz_1e21_V_per_m2": -34.7, "asymmetry": 0.0, "isotope": "121Sb", "quadrupole_coupling_size_MHz": 455, "highest_NQR_line_MHz": 137}, "Sb2": {"Vzz_1e21_V_per_m2": -33.5, "asymmetry": 0.0, "isotope": "121Sb", "quadrupole_coupling_size_MHz": 439, "highest_NQR_line_MHz": 132}, "Sb3": {"Vzz_1e21_V_per_m2": -20.1, "asymmetry": 0.92, "isotope": "121Sb", "quadrupole_coupling_size_MHz": 264, "highest_NQR_line_MHz": 70.7}}}, "ground_state": {"method": "r²SCAN+rVV10", "program": "dft", "energy_above_hull_meV_per_atom": 40, "magnetic_order": "none"}, "notes_on_the_results": {"notes": ["By Löwdin's projections in the DFT code, Au's d orbitals hold 9.60 electrons, and dxy + dx²−y² − (dxz + dyz)/2 − dz² is +0.01, with z along the axis of Vzz. These counts move charge from anions to cations, so they compare only between sites with like neighbours, and to about 0.03 electron. A positive imbalance makes Vzz more positive, but uneven p orbitals, which aren't counted, often outweigh it.", "The gradient at Au is less sure than the known error says. Those of linear gold(I) were 11 to 38% too small, and those of square-planar gold(III) up to 1.9 mm/s off, most of all where the measured one is near zero.", "At Y, Sb1, Sb2 and Sb3, a coarser mesh of k-points may change the gradient by up to a quarter, or by 0.04 × 10²¹ V/m² where it is small.", "Where the asymmetry is near 1, Vzz's sign and axis say little."]}, "run_times": {"this_property": ["r²SCAN+rVV10 single point with electric field gradients (7 atoms, 2,028 k-points): 96 s on 4 vCPUs (Intel Xeon).", "r²SCAN+rVV10 single point with electric field gradients on a coarser k-mesh as a check (7 atoms, 1,024 k-points): 54 s on 4 vCPUs (Intel Xeon).", "r²SCAN+rVV10 single point (7 atoms, 486 k-points): 37 s on 4 vCPUs (AMD EPYC).", "Together these used 12 vCPU-minutes."]}}